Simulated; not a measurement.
{"formula": "Ti4IrS8", "space_group": "C2/m", "property": "Mössbauer parameters", "of": {"nucleus": "193Ir"}, "method": {"name": "r²SCAN", "program": "dft", "known_error": "These runs use's own PAW data, which differ from the ground state's."}, "notes": ["Spin–orbit coupling is left out, which can move the gradients at and beside Ir. In our tests it moved some heavy elements' by next to nothing, and Bi's in Bi₂Se₃ by over half.", "Where the asymmetry is near 1, the signs and Vzz's axis say little."], "structure": {"cell": {"a": 11.356, "b": 6.851, "c": 8.109, "beta": 133.44}, "sites": [["Ti", "4g", 0, 0.2647, 0], ["Ti", "4i", 0.2646, 0, 0.5089], ["Ir", "2c", 0, 0, 0.5], ["S", "4i", 0.0298, 0, 0.825], ["S", "4i", 0.4525, 0, 0.166], ["S", "8j", 0.2057, 0.2435, 0.6684]], "relaxed_in": "r²SCAN", "starting_structure": "a guess, made by putting other elements into another crystal's structure, and relaxing or resizing it with learned potentials"}, "values": {"sites": {"Ir": {"isomer_shift_mm_per_s": -1.46, "quadrupole_splitting_mm_per_s": -0.64, "Vzz_1e21_V_per_m2": -3.64, "asymmetry": 0.95, "Vzz_axis": "along b"}}}, "ground_state": {"method": "r²SCAN", "program": "dft", "energy_above_hull_meV_per_atom": 8, "magnetic_order": "none"}, "notes_on_the_results": {"notes": ["The parameters are for atoms at rest. Velocities are for the γ ray of 73 keV. The splitting has the sign of eQVzz, for the ground level's tabulated quadrupole moment Q of +751 mb (Stone, IAEA, INDC(NDS)-0833, 2021).", "By Löwdin's projections in the DFT code, Ir's d orbitals hold 7.86 electrons, and dxy + dx²−y² − (dxz + dyz)/2 − dz² is −0.07, with z along the axis of Vzz. These counts move charge from anions to cations, so they compare only between sites with like neighbours, and to about 0.03 electron. A positive imbalance makes Vzz more positive, but uneven p orbitals, which aren't counted, often outweigh it.", "The isomer shift is against Ir metal, from the density at the nucleus by a straight line that is fitted to the measured shifts of 7 sites. So few sites make the known error itself unsure, and five of them are complex ions, which we calculated in salts of our own choice."]}, "run_times": {"this_property": ["r²SCAN single point with electric field gradients (13 atoms, 864 k-points): 2.5 min on 4 vCPUs (Intel Xeon).", "r²SCAN single point with electric field gradients on a coarser k-mesh as a check (13 atoms, 360 k-points): 60 s on 4 vCPUs (Intel Xeon).", "r²SCAN single point (13 atoms, 360 k-points): 12 s on 16 vCPUs (AMD EPYC).", "Together these used 17 vCPU-minutes."]}}